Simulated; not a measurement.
{"material": "amorphous P₁O₂.₁₄N₀.₂₄ on GaN", "family": "amorphous insulators on GaN and silicon carbide", "design": {"channel": "GaN", "host": "P", "guest": "P", "share": 0.3, "nitrogen": 0.1}, "what": "one periodic stack of amorphous P₁O₂.₁₄N₀.₂₄ and GaN(0001), with two interfaces", "formula": "Ga120H18N129O83P35", "method": "Quenched from the melt with the learned potential PET-MAD, and partly relaxed in r²SCAN with the channel's inner planes held. The barriers use this stack's line-up, HSE06 edges for the channel, and dielectric-dependent PBE0 edges for the vibrating glass. The channel is two mirrored halves, whose backs are capped with hydrogen and face each other across a gap.", "check_against_measurements": {"summary": "Barriers for holes were compared with 18 photoemission values from three groups, mostly of simple oxides on GaN. A change of insulator within one group's values was 0.63 eV off, against 1.03 eV for predicting no change, but among the metal oxides alone it was hardly better than predicting no change. Barriers for electrons failed the same check (1.6 eV off, no better than no change), and oxynitrides, the interface's own dipole and the other properties are unchecked.", "properties": {"barrier for holes": {"bar": "missed, with an error in a change of 0.63 eV, where 0.5 was allowed and predicting no change gives 1.03", "least_change_taken_as_resolved": "0.65 eV"}}, "failed": {"barrier for electrons": "an error in a change of 1.63 eV, against a bar of 0.50 and 1.60 for predicting no change"}}, "known_limit": "Against 12 measured cases on GaN and SiC, ten of this method's conduction edges were within about 0.8 eV, as often high as low. MgO's was about 3 eV too low, and that of an oxide of Al and Ti 1.5 eV too high. So a change in the barrier for electrons between insulators was no better than predicting none.", "caveats": ["By our own rule, a cell is partly crystallised if its cations' strongest Bragg peak is over half a perfect crystal's. Glassy ones have 0.15 to 0.4 of it, and some lie between.", "The hybrid's gaps of these glasses can miss those of real films by about 2 eV either way. Silica's is 9.9 eV against a measured 8.9 (Afanas'ev and Stesmans, 2000), and MgO's barriers on GaN are 2.3 eV for holes and 0.1 for electrons, against a measured 1.2 and 2.8 (Supardan and colleagues, 2019)."], "quench_ps": 13.8, "partly_crystallised": false, "strongest_bragg_peak_of_the_cations": 0.323, "barriers_ev": {"electrons": null, "holes": null}, "r2scan_gap_at_one_k_point_ev": 0.058, "largest_force_left_ev_angstrom": 0.153, "structure_from_learned_potential": {"lattice_angstrom": [[9.567, 5.524, 0.0], [-9.567, 5.524, 0.0], [0.0, 0.0, 50.051]], "sites_fractional": [["Ga", 0.0095, 0.5039, 0.5619], ["Ga", 0.1692, 0.8347, 0.5589], ["Ga", 0.0019, 0.9967, 0.5568], ["Ga", 0.1581, 0.3199, 0.5606], ["Ga", 0.337, 0.6698, 0.5575], ["Ga", 0.3358, 0.1681, 0.56], ["Ga", 0.4985, 0.4996, 0.5611], ["Ga", 0.6732, 0.8373, 0.5609], ["Ga", 0.5038, 0.0004, 0.5593], ["Ga", 0.6673, 0.3317, 0.5599], ["Ga", 0.8416, 0.6652, 0.5617], ["Ga", 0.8323, 0.1688, 0.5596], ["N", 0.1691, 0.6684, 0.5464], ["N", 0.3361, 0.0013, 0.5482], ["N", 0.1698, 0.1646, 0.5463], ["N", 0.3279, 0.4937, 0.5488], ["N", 0.5063, 0.8348, 0.5473], ["N", 0.5025, 0.3361, 0.5481], ["N", 0.6718, 0.6667, 0.5501], ["N", 0.8366, 0.0039, 0.5473], ["N", 0.6665, 0.1671, 0.5459], ["N", 0.8378, 0.4974, 0.5489], ["N", 0.0001, 0.829, 0.5465], ["N", 0.0012, 0.336, 0.5483], ["Ga", 0.1661, 0.6664, 0.508], ["Ga", 0.3338, 0.0004, 0.5085], ["Ga", 0.1676, 0.1671, 0.5078], ["Ga", 0.3323, 0.4983, 0.5088], ["Ga", 0.5015, 0.8343, 0.5082], ["Ga", 0.5006, 0.3337, 0.5087], ["Ga", 0.668, 0.6669, 0.5094], ["Ga", 0.8331, 0.0008, 0.5083], ["Ga", 0.6668, 0.167, 0.5079], ["Ga", 0.8343, 0.4995, 0.5092], ["Ga", 0.9996, 0.8319, 0.5079], ["Ga", 0.0002, 0.3343, 0.5088], ["N", 0.0, 0.5, 0.4959], ["N", 0.1667, 0.8333, 0.4959], ["N", 0.0, 0.0, 0.4959], ["N", 0.1667, 0.3333, 0.4959], ["N", 0.3333, 0.6667, 0.4959], ["N", 0.3333, 0.1667, 0.4959], ["N", 0.5, 0.5, 0.4959], ["N", 0.6667, 0.8333, 0.4959], ["N", 0.5, 0.0, 0.4959], ["N", 0.6667, 0.3333, 0.4959], ["N", 0.8333, 0.6667, 0.4959], ["N", 0.8333, 0.1667, 0.4959], ["Ga", 0.0, 0.5, 0.4568], ["Ga", 0.1667, 0.8333, 0.4568], ["Ga", 0.0, 0.0, 0.4568], ["Ga", 0.1667, 0.3333, 0.4568], ["Ga", 0.3333, 0.6667, 0.4568], ["Ga", 0.3333, 0.1667, 0.4568], ["Ga", 0.5, 0.5, 0.4568], ["Ga", 0.6667, 0.8333, 0.4568], ["Ga", 0.5, 0.0, 0.4568], ["Ga", 0.6667, 0.3333, 0.4568], ["Ga", 0.8333, 0.6667, 0.4568], ["Ga", 0.8333, 0.1667, 0.4568], ["N", 0.1667, 0.6667, 0.444], ["N", 0.3333, 1.0, 0.444], ["N", 0.1667, 0.1667, 0.444], ["N", 0.3333, 0.5, 0.444], ["N", 0.5, 0.8333, 0.444], ["N", 0.5, 0.3333, 0.444], ["N", 0.6667, 0.6667, 0.444], ["N", 0.8333, 1.0, 0.444], ["N", 0.6667, 0.1667, 0.444], ["N", 0.8333, 0.5, 0.444], ["N", 0.0, 0.8333, 0.444], ["N", 1.0, 0.3333, 0.444], ["Ga", 0.1667, 0.6667, 0.4049], ["Ga", 0.3333, 1.0, 0.4049], ["Ga", 0.1667, 0.1667, 0.4049], ["Ga", 0.3333, 0.5, 0.4049], ["Ga", 0.5, 0.8333, 0.4049], ["Ga", 0.5, 0.3333, 0.4049], ["Ga", 0.6667, 0.6667, 0.4049], ["Ga", 0.8333, 1.0, 0.4049], ["Ga", 0.6667, 0.1667, 0.4049], ["Ga", 0.8333, 0.5, 0.4049], ["Ga", 0.0, 0.8333, 0.4049], ["Ga", 1.0, 0.3333, 0.4049], ["N", 0.0, 0.5, 0.3921], ["N", 0.1667, 0.8333, 0.3921], ["N", 0.0, 0.0, 0.3921], ["N", 0.1667, 0.3333, 0.3921], ["N", 0.3333, 0.6667, 0.3921], ["N", 0.3333, 0.1667, 0.3921], ["N", 0.5, 0.5, 0.3921], ["N", 0.6667, 0.8333, 0.3921], ["N", 0.5, 0.0, 0.3921], ["N", 0.6667, 0.3333, 0.3921], ["N", 0.8333, 0.6667, 0.3921], ["N", 0.8333, 0.1667, 0.3921], ["Ga", 0.0, 0.5, 0.353], ["Ga", 0.1667, 0.8333, 0.353], ["Ga", 0.0, 0.0, 0.353], ["Ga", 0.1667, 0.3333, 0.353], ["Ga", 0.3333, 0.6667, 0.353], ["Ga", 0.3333, 0.1667, 0.353], ["Ga", 0.5, 0.5, 0.353], ["Ga", 0.6667, 0.8333, 0.353], ["Ga", 0.5, 0.0, 0.353], ["Ga", 0.6667, 0.3333, 0.353], ["Ga", 0.8333, 0.6667, 0.353], ["Ga", 0.8333, 0.1667, 0.353], ["N", 0.1667, 0.6667, 0.3402], ["N", 0.3333, 1.0, 0.3402], ["N", 0.1667, 0.1667, 0.3402], ["N", 0.3333, 0.5, 0.3402], ["N", 0.5, 0.8333, 0.3402], ["N", 0.5, 0.3333, 0.3402], ["N", 0.6667, 0.6667, 0.3402], ["N", 0.8333, 1.0, 0.3402], ["N", 0.6667, 0.1667, 0.3402], ["N", 0.8333, 0.5, 0.3402], ["N", 0.0, 0.8333, 0.3402], ["N", 1.0, 0.3333, 0.3402], ["H", 0.3333, 1.0, 0.3198], ["H", 0.1667, 0.1667, 0.3198], ["H", 0.3333, 0.5, 0.3198], ["H", 0.5, 0.8333, 0.3198], ["H", 0.6667, 0.6667, 0.3198], ["H", 0.6667, 0.1667, 0.3198], ["H", 0.8333, 0.5, 0.3198], ["H", 0.0, 0.8333, 0.3198], ["H", 1.0, 0.3333, 0.3198], ["Ga", 0.0008, 0.4956, 0.999], ["Ga", 0.173, 0.8337, 0.0007], ["Ga", 0.0033, 0.0014, 0.0002], ["Ga", 0.1695, 0.3261, 0.9952], ["Ga", 0.3322, 0.6641, 0.0033], ["Ga", 0.3272, 0.1579, 0.0053], ["Ga", 0.4951, 0.4915, 0.9983], ["Ga", 0.6647, 0.8244, 0.9981], ["Ga", 0.5001, 0.0051, 0.9994], ["Ga", 0.6664, 0.3307, 0.0011], ["Ga", 0.8394, 0.6636, 0.0009], ["Ga", 0.8369, 0.1655, 0.0058], ["N", 0.1629, 0.6614, 0.0133], ["N", 0.3355, 0.9943, 0.0152], ["N", 0.1613, 0.1662, 0.0142], ["N", 0.3311, 0.4941, 0.0124], ["N", 0.5031, 0.8362, 0.011], ["N", 0.4992, 0.3292, 0.013], ["N", 0.6696, 0.6625, 0.0121], ["N", 0.8295, 0.9933, 0.0117], ["N", 0.6697, 0.1651, 0.0134], ["N", 0.8351, 0.4957, 0.0128], ["N", 0.0044, 0.8349, 0.0119], ["N", 0.0047, 0.3329, 0.0122], ["Ga", 0.1657, 0.6659, 0.0523], ["Ga", 0.3336, 0.9985, 0.0532], ["Ga", 0.165, 0.1677, 0.0525], ["Ga", 0.3327, 0.4973, 0.0515], ["Ga", 0.5013, 0.8347, 0.0514], ["Ga", 0.5006, 0.3343, 0.0522], ["Ga", 0.6668, 0.6659, 0.0514], ["Ga", 0.8326, 0.9974, 0.0522], ["Ga", 0.6658, 0.1663, 0.0528], ["Ga", 0.834, 0.4995, 0.052], ["Ga", 0.0011, 0.834, 0.0518], ["Ga", 0.0033, 0.3355, 0.052], ["N", 0.0, 0.5, 0.0647], ["N", 0.1667, 0.8333, 0.0647], ["N", 0.0, 0.0, 0.0647], ["N", 0.1667, 0.3333, 0.0647], ["N", 0.3333, 0.6667, 0.0647], ["N", 0.3333, 0.1667, 0.0647], ["N", 0.5, 0.5, 0.0647], ["N", 0.6667, 0.8333, 0.0647], ["N", 0.5, 0.0, 0.0647], ["N", 0.6667, 0.3333, 0.0647], ["N", 0.8333, 0.6667, 0.0647], ["N", 0.8333, 0.1667, 0.0647], ["Ga", 0.0, 0.5, 0.1038], ["Ga", 0.1667, 0.8333, 0.1038], ["Ga", 0.0, 0.0, 0.1038], ["Ga", 0.1667, 0.3333, 0.1038], ["Ga", 0.3333, 0.6667, 0.1038], ["Ga", 0.3333, 0.1667, 0.1038], ["Ga", 0.5, 0.5, 0.1038], ["Ga", 0.6667, 0.8333, 0.1038], ["Ga", 0.5, 0.0, 0.1038], ["Ga", 0.6667, 0.3333, 0.1038], ["Ga", 0.8333, 0.6667, 0.1038], ["Ga", 0.8333, 0.1667, 0.1038], ["N", 0.1667, 0.6667, 0.1166], ["N", 0.3333, 1.0, 0.1166], ["N", 0.1667, 0.1667, 0.1166], ["N", 0.3333, 0.5, 0.1166], ["N", 0.5, 0.8333, 0.1166], ["N", 0.5, 0.3333, 0.1166], ["N", 0.6667, 0.6667, 0.1166], ["N", 0.8333, 1.0, 0.1166], ["N", 0.6667, 0.1667, 0.1166], ["N", 0.8333, 0.5, 0.1166], ["N", 0.0, 0.8333, 0.1166], ["N", 1.0, 0.3333, 0.1166], ["Ga", 0.1667, 0.6667, 0.1557], ["Ga", 0.3333, 1.0, 0.1557], ["Ga", 0.1667, 0.1667, 0.1557], ["Ga", 0.3333, 0.5, 0.1557], ["Ga", 0.5, 0.8333, 0.1557], ["Ga", 0.5, 0.3333, 0.1557], ["Ga", 0.6667, 0.6667, 0.1557], ["Ga", 0.8333, 1.0, 0.1557], ["Ga", 0.6667, 0.1667, 0.1557], ["Ga", 0.8333, 0.5, 0.1557], ["Ga", 0.0, 0.8333, 0.1557], ["Ga", 1.0, 0.3333, 0.1557], ["N", 0.0, 0.5, 0.1685], ["N", 0.1667, 0.8333, 0.1685], ["N", 0.0, 0.0, 0.1685], ["N", 0.1667, 0.3333, 0.1685], ["N", 0.3333, 0.6667, 0.1685], ["N", 0.3333, 0.1667, 0.1685], ["N", 0.5, 0.5, 0.1685], ["N", 0.6667, 0.8333, 0.1685], ["N", 0.5, 0.0, 0.1685], ["N", 0.6667, 0.3333, 0.1685], ["N", 0.8333, 0.6667, 0.1685], ["N", 0.8333, 0.1667, 0.1685], ["Ga", 0.0, 0.5, 0.2076], ["Ga", 0.1667, 0.8333, 0.2076], ["Ga", 0.0, 0.0, 0.2076], ["Ga", 0.1667, 0.3333, 0.2076], ["Ga", 0.3333, 0.6667, 0.2076], ["Ga", 0.3333, 0.1667, 0.2076], ["Ga", 0.5, 0.5, 0.2076], ["Ga", 0.6667, 0.8333, 0.2076], ["Ga", 0.5, 0.0, 0.2076], ["Ga", 0.6667, 0.3333, 0.2076], ["Ga", 0.8333, 0.6667, 0.2076], ["Ga", 0.8333, 0.1667, 0.2076], ["N", 0.1667, 0.6667, 0.2203], ["N", 0.3333, 1.0, 0.2203], ["N", 0.1667, 0.1667, 0.2203], ["N", 0.3333, 0.5, 0.2203], ["N", 0.5, 0.8333, 0.2203], ["N", 0.5, 0.3333, 0.2203], ["N", 0.6667, 0.6667, 0.2203], ["N", 0.8333, 1.0, 0.2203], ["N", 0.6667, 0.1667, 0.2203], ["N", 0.8333, 0.5, 0.2203], ["N", 0.0, 0.8333, 0.2203], ["N", 1.0, 0.3333, 0.2203], ["H", 0.3333, 1.0, 0.2407], ["H", 0.1667, 0.1667, 0.2407], ["H", 0.3333, 0.5, 0.2407], ["H", 0.5, 0.8333, 0.2407], ["H", 0.6667, 0.6667, 0.2407], ["H", 0.6667, 0.1667, 0.2407], ["H", 0.8333, 0.5, 0.2407], ["H", 0.0, 0.8333, 0.2407], ["H", 1.0, 0.3333, 0.2407], ["O", 0.43, 0.091, 0.7542], ["N", 0.0705, 0.5575, 0.6009], ["O", 0.1418, 0.1302, 0.6321], ["O", 0.3444, 0.7022, 0.5941], ["P", 0.2274, 0.5972, 0.612], ["O", 0.0462, 0.1457, 0.8312], ["N", 0.0695, 0.517, 0.8721], ["O", 0.6389, 0.4268, 0.8947], ["P", 0.78, 0.6189, 0.8515], ["O", 0.4868, 0.5074, 0.5976], ["O", 0.7159, 0.4545, 0.8466], ["O", 0.7491, 0.2228, 0.7769], ["O", 0.2755, 0.9592, 0.9224], ["O", 0.2473, 0.6638, 0.6397], ["P", 0.6108, 0.6625, 0.944], ["O", 0.8341, 0.6488, 0.7832], ["O", 0.1937, 0.9817, 0.7299], ["P", 0.7492, 0.8942, 0.625], ["P", 0.0377, 0.6881, 0.6089], ["P", 0.2356, 0.8301, 0.9361], ["P", 0.0748, 0.4926, 0.8036], ["O", 0.5877, 0.6728, 0.7102], ["P", 0.4096, 0.4945, 0.6237], ["O", 0.4122, 0.2102, 0.7116], ["P", 0.308, 0.1896, 0.6264], ["O", 0.662, 0.165, 0.6368], ["O", 0.5616, 0.5394, 0.9632], ["N", 0.0524, 0.2764, 0.9579], ["O", 0.3436, 0.6487, 0.8657], ["O", 0.6626, 0.8638, 0.8696], ["O", 0.7859, 0.8887, 0.8218], ["O", 0.8049, 0.7539, 0.7411], ["O", 0.4829, 0.9772, 0.6641], ["P", 0.6572, 0.1698, 0.6057], ["N", 0.9559, 0.3427, 0.9136], ["P", 0.6452, 0.0499, 0.6585], ["O", 0.5474, 0.7747, 0.8211], ["O", 0.3023, 0.0973, 0.7976], ["O", 0.1293, 0.5019, 0.7771], ["P", 0.6699, 0.8494, 0.8005], ["O", 0.9512, 0.249, 0.8657], ["O", 0.3003, 0.3328, 0.7898], ["P", 0.3865, 0.8857, 0.6884], ["O", 0.4658, 0.8009, 0.6953], ["O", 0.9926, 0.0212, 0.9639], ["P", 0.9577, 0.5966, 0.9447], ["O", 0.6076, 0.5147, 0.7566], ["O", 0.008, 0.9768, 0.5934], ["N", 0.6595, 0.6475, 0.8447], ["O", 0.8948, 0.6485, 0.5975], ["O", 0.1537, 0.8227, 0.596], ["O", 0.8404, 0.5244, 0.9238], ["O", 0.4685, 0.6075, 0.6429], ["P", 0.9616, 0.6775, 0.8026], ["O", 0.3299, 0.7621, 0.9264], ["P", 0.338, 0.6355, 0.9376], ["O", 0.9487, 0.5289, 0.805], ["O", 0.0949, 0.7944, 0.7952], ["O", 0.918, 0.667, 0.9661], ["P", 0.0471, 0.2704, 0.8398], ["P", 0.9545, 0.3723, 0.8827], ["O", 0.1831, 0.5926, 0.8256], ["O", 0.9388, 0.0851, 0.9182], ["O", 0.3975, 0.299, 0.8344], ["N", 0.7076, 0.6619, 0.9219], ["P", 0.685, 0.1181, 0.7979], ["O", 0.4468, 0.2405, 0.9393], ["O", 0.6476, 0.9297, 0.6414], ["O", 0.2496, 0.4677, 0.6137], ["P", 0.5264, 0.7692, 0.7217], ["O", 0.1932, 0.3989, 0.849], ["P", 0.3073, 0.2064, 0.9525], ["O", 0.6921, 0.88, 0.5965], ["P", 0.7568, 0.5795, 0.9043], ["P", 0.663, 0.3415, 0.8703], ["O", 0.4725, 0.6425, 0.9271], ["P", 0.3429, 0.0769, 0.7258], ["P", 0.5708, 0.1966, 0.9465], ["O", 0.6294, 0.1862, 0.9213], ["O", 0.5043, 0.0638, 0.9644], ["O", 0.6483, 0.2987, 0.5971], ["O", 0.7953, 0.1855, 0.5954], ["O", 0.8912, 0.0522, 0.6265], ["O", 0.3661, 0.3471, 0.6359], ["O", 0.9057, 0.6919, 0.8309], ["O", 0.7414, 0.1069, 0.6805], ["O", 0.8035, 0.348, 0.8783], ["O", 0.4126, 0.9793, 0.7122], ["P", 0.7197, 0.649, 0.765], ["O", 0.321, 0.3287, 0.9697], ["O", 0.3412, 0.6362, 0.9673], ["P", 0.0279, 0.1289, 0.9415], ["O", 0.0491, 0.7104, 0.6396], ["O", 0.7268, 0.119, 0.8256], ["O", 0.3191, 0.1953, 0.5958], ["O", 0.777, 0.7878, 0.635], ["O", 0.8491, 0.8406, 0.6932], ["O", 0.6692, 0.3228, 0.9646], ["P", 0.0448, 0.3927, 0.9388], ["P", 0.441, 0.1285, 0.7837], ["N", 0.2347, 0.7987, 0.6787], ["N", 0.8515, 0.6594, 0.88], ["O", 0.6627, 0.7986, 0.9603], ["O", 0.042, 0.5304, 0.6724], ["O", 0.6712, 0.9645, 0.784], ["O", 0.9977, 0.3444, 0.8182], ["O", 0.4364, 0.7305, 0.7448], ["O", 0.5153, 0.2883, 0.7898], ["O", 0.6885, 0.8936, 0.7251], ["O", 0.19, 0.1732, 0.9317], ["P", 0.1361, 0.6678, 0.6617], ["O", 0.6669, 0.7409, 0.7805], ["P", 0.3686, 0.2721, 0.8057], ["P", 0.0281, 0.099, 0.6107], ["P", 0.7504, 0.7953, 0.7149], ["O", 0.2308, 0.8152, 0.9665], ["O", 0.546, 0.2065, 0.8643], ["O", 0.2633, 0.0825, 0.9711], ["O", 0.3617, 0.1159, 0.6416], ["P", 0.6596, 0.7899, 0.8456], ["O", 0.5296, 0.0344, 0.5959], ["P", 0.2056, 0.5495, 0.8555], ["N", 0.0034, 0.4905, 0.9586], ["O", 0.2093, 0.4987, 0.928], ["O", 0.5119, 0.0556, 0.7976], ["O", 0.0813, 0.707, 0.9271], ["O", 0.0636, 0.2266, 0.5936]]}, "structure_after_r2scan": {"lattice_angstrom": [[9.567, 5.524, 0.0], [-9.567, 5.524, 0.0], [0.0, 0.0, 50.051]], "sites_fractional": [["Ga", 0.0084, 0.5041, 0.5621], ["Ga", 0.1678, 0.8345, 0.5592], ["Ga", 0.0007, 0.9969, 0.5575], ["Ga", 0.1565, 0.3195, 0.5609], ["Ga", 0.3357, 0.6697, 0.5578], ["Ga", 0.3341, 0.1696, 0.5601], ["Ga", 0.4971, 0.4998, 0.5615], ["Ga", 0.6719, 0.8375, 0.5614], ["Ga", 0.5024, 0.0004, 0.5596], ["Ga", 0.666, 0.3314, 0.5601], ["Ga", 0.8394, 0.6647, 0.5616], ["Ga", 0.8316, 0.1693, 0.5605], ["N", 0.1683, 0.669, 0.5464], ["N", 0.3347, 0.0024, 0.5485], ["N", 0.1675, 0.1642, 0.5462], ["N", 0.3267, 0.4938, 0.5489], ["N", 0.5052, 0.8349, 0.5475], ["N", 0.5018, 0.3369, 0.5482], ["N", 0.6703, 0.667, 0.5501], ["N", 0.8355, 0.0042, 0.5476], ["N", 0.6656, 0.1669, 0.5461], ["N", 0.8366, 0.4971, 0.5489], ["N", 0.9989, 0.8297, 0.5467], ["N", 0.9999, 0.3362, 0.5483], ["Ga", 0.166, 0.6665, 0.5081], ["Ga", 0.3336, 0.0006, 0.5088], ["Ga", 0.1671, 0.1669, 0.5079], ["Ga", 0.332, 0.4982, 0.509], ["Ga", 0.5015, 0.8343, 0.5084], ["Ga", 0.5006, 0.3341, 0.5089], ["Ga", 0.6677, 0.667, 0.5096], ["Ga", 0.8331, 0.001, 0.5086], ["Ga", 0.6668, 0.167, 0.5081], ["Ga", 0.8342, 0.4994, 0.5092], ["Ga", 0.9995, 0.8322, 0.5081], ["Ga", 0.9999, 0.3342, 0.509], ["N", 0.0, 0.5, 0.4959], ["N", 0.1667, 0.8333, 0.4959], ["N", 0.0, 0.0, 0.4959], ["N", 0.1667, 0.3333, 0.4959], ["N", 0.3333, 0.6667, 0.4959], ["N", 0.3333, 0.1667, 0.4959], ["N", 0.5, 0.5, 0.4959], ["N", 0.6667, 0.8333, 0.4959], ["N", 0.5, 0.0, 0.4959], ["N", 0.6667, 0.3333, 0.4959], ["N", 0.8333, 0.6667, 0.4959], ["N", 0.8333, 0.1667, 0.4959], ["Ga", 0.0, 0.5, 0.4568], ["Ga", 0.1667, 0.8333, 0.4568], ["Ga", 0.0, 0.0, 0.4568], ["Ga", 0.1667, 0.3333, 0.4568], ["Ga", 0.3333, 0.6667, 0.4568], ["Ga", 0.3333, 0.1667, 0.4568], ["Ga", 0.5, 0.5, 0.4568], ["Ga", 0.6667, 0.8333, 0.4568], ["Ga", 0.5, 0.0, 0.4568], ["Ga", 0.6667, 0.3333, 0.4568], ["Ga", 0.8333, 0.6667, 0.4568], ["Ga", 0.8333, 0.1667, 0.4568], ["N", 0.1667, 0.6667, 0.444], ["N", 0.3333, 1.0, 0.444], ["N", 0.1667, 0.1667, 0.444], ["N", 0.3333, 0.5, 0.444], ["N", 0.5, 0.8333, 0.444], ["N", 0.5, 0.3333, 0.444], ["N", 0.6667, 0.6667, 0.444], ["N", 0.8333, 1.0, 0.444], ["N", 0.6667, 0.1667, 0.444], ["N", 0.8333, 0.5, 0.444], ["N", 0.0, 0.8333, 0.444], ["N", 1.0, 0.3333, 0.444], ["Ga", 0.1667, 0.6667, 0.4049], ["Ga", 0.3333, 1.0, 0.4049], ["Ga", 0.1667, 0.1667, 0.4049], ["Ga", 0.3333, 0.5, 0.4049], ["Ga", 0.5, 0.8333, 0.4049], ["Ga", 0.5, 0.3333, 0.4049], ["Ga", 0.6667, 0.6667, 0.4049], ["Ga", 0.8333, 1.0, 0.4049], ["Ga", 0.6667, 0.1667, 0.4049], ["Ga", 0.8333, 0.5, 0.4049], ["Ga", 0.0, 0.8333, 0.4049], ["Ga", 1.0, 0.3333, 0.4049], ["N", 0.0, 0.5, 0.3921], ["N", 0.1667, 0.8333, 0.3921], ["N", 0.0, 0.0, 0.3921], ["N", 0.1667, 0.3333, 0.3921], ["N", 0.3333, 0.6667, 0.3921], ["N", 0.3333, 0.1667, 0.3921], ["N", 0.5, 0.5, 0.3921], ["N", 0.6667, 0.8333, 0.3921], ["N", 0.5, 0.0, 0.3921], ["N", 0.6667, 0.3333, 0.3921], ["N", 0.8333, 0.6667, 0.3921], ["N", 0.8333, 0.1667, 0.3921], ["Ga", 0.0, 0.5, 0.353], ["Ga", 0.1667, 0.8333, 0.353], ["Ga", 0.0, 0.0, 0.353], ["Ga", 0.1667, 0.3333, 0.353], ["Ga", 0.3333, 0.6667, 0.353], ["Ga", 0.3333, 0.1667, 0.353], ["Ga", 0.5, 0.5, 0.353], ["Ga", 0.6667, 0.8333, 0.353], ["Ga", 0.5, 0.0, 0.353], ["Ga", 0.6667, 0.3333, 0.353], ["Ga", 0.8333, 0.6667, 0.353], ["Ga", 0.8333, 0.1667, 0.353], ["N", 0.1667, 0.6667, 0.3402], ["N", 0.3333, 1.0, 0.3402], ["N", 0.1667, 0.1667, 0.3402], ["N", 0.3333, 0.5, 0.3402], ["N", 0.5, 0.8333, 0.3402], ["N", 0.5, 0.3333, 0.3402], ["N", 0.6667, 0.6667, 0.3402], ["N", 0.8333, 1.0, 0.3402], ["N", 0.6667, 0.1667, 0.3402], ["N", 0.8333, 0.5, 0.3402], ["N", 0.0, 0.8333, 0.3402], ["N", 1.0, 0.3333, 0.3402], ["H", 0.3333, 1.0, 0.3198], ["H", 0.1667, 0.1667, 0.3198], ["H", 0.3333, 0.5, 0.3198], ["H", 0.5, 0.8333, 0.3198], ["H", 0.6667, 0.6667, 0.3198], ["H", 0.6667, 0.1667, 0.3198], ["H", 0.8333, 0.5, 0.3198], ["H", 0.0, 0.8333, 0.3198], ["H", 1.0, 0.3333, 0.3198], ["Ga", 0.9992, 0.4983, 0.9982], ["Ga", 0.1711, 0.8359, 0.0005], ["Ga", 0.0022, 0.0038, 1.0], ["Ga", 0.1687, 0.3297, 0.9949], ["Ga", 0.3302, 0.6658, 0.0026], ["Ga", 0.3252, 0.16, 0.0048], ["Ga", 0.4939, 0.4939, 0.9983], ["Ga", 0.6625, 0.8267, 0.9986], ["Ga", 0.4983, 0.0071, 0.9994], ["Ga", 0.6651, 0.3323, 0.0006], ["Ga", 0.8384, 0.6658, 0.0009], ["Ga", 0.8374, 0.1681, 0.0045], ["N", 0.1615, 0.6635, 0.0131], ["N", 0.3339, 0.9968, 0.0152], ["N", 0.1599, 0.1688, 0.0142], ["N", 0.331, 0.4972, 0.0125], ["N", 0.5002, 0.8375, 0.0112], ["N", 0.498, 0.331, 0.0128], ["N", 0.6692, 0.6649, 0.0123], ["N", 0.8283, 0.9954, 0.012], ["N", 0.6698, 0.1672, 0.0131], ["N", 0.8337, 0.4971, 0.0127], ["N", 0.0035, 0.8376, 0.0122], ["N", 0.0043, 0.3361, 0.012], ["Ga", 0.1653, 0.6659, 0.052], ["Ga", 0.3334, 0.9988, 0.0531], ["Ga", 0.1647, 0.168, 0.0523], ["Ga", 0.3326, 0.4978, 0.0513], ["Ga", 0.5005, 0.8346, 0.0513], ["Ga", 0.5004, 0.3344, 0.0519], ["Ga", 0.6668, 0.6662, 0.0514], ["Ga", 0.8324, 0.9981, 0.0519], ["Ga", 0.6661, 0.1666, 0.0524], ["Ga", 0.8339, 0.4995, 0.0517], ["Ga", 0.0011, 0.8345, 0.0517], ["Ga", 0.0031, 0.3359, 0.0516], ["N", 0.0, 0.5, 0.0647], ["N", 0.1667, 0.8333, 0.0647], ["N", 0.0, 0.0, 0.0647], ["N", 0.1667, 0.3333, 0.0647], ["N", 0.3333, 0.6667, 0.0647], ["N", 0.3333, 0.1667, 0.0647], ["N", 0.5, 0.5, 0.0647], ["N", 0.6667, 0.8333, 0.0647], ["N", 0.5, 0.0, 0.0647], ["N", 0.6667, 0.3333, 0.0647], ["N", 0.8333, 0.6667, 0.0647], ["N", 0.8333, 0.1667, 0.0647], ["Ga", 0.0, 0.5, 0.1038], ["Ga", 0.1667, 0.8333, 0.1038], ["Ga", 0.0, 0.0, 0.1038], ["Ga", 0.1667, 0.3333, 0.1038], ["Ga", 0.3333, 0.6667, 0.1038], ["Ga", 0.3333, 0.1667, 0.1038], ["Ga", 0.5, 0.5, 0.1038], ["Ga", 0.6667, 0.8333, 0.1038], ["Ga", 0.5, 0.0, 0.1038], ["Ga", 0.6667, 0.3333, 0.1038], ["Ga", 0.8333, 0.6667, 0.1038], ["Ga", 0.8333, 0.1667, 0.1038], ["N", 0.1667, 0.6667, 0.1166], ["N", 0.3333, 1.0, 0.1166], ["N", 0.1667, 0.1667, 0.1166], ["N", 0.3333, 0.5, 0.1166], ["N", 0.5, 0.8333, 0.1166], ["N", 0.5, 0.3333, 0.1166], ["N", 0.6667, 0.6667, 0.1166], ["N", 0.8333, 1.0, 0.1166], ["N", 0.6667, 0.1667, 0.1166], ["N", 0.8333, 0.5, 0.1166], ["N", 0.0, 0.8333, 0.1166], ["N", 1.0, 0.3333, 0.1166], ["Ga", 0.1667, 0.6667, 0.1557], ["Ga", 0.3333, 1.0, 0.1557], ["Ga", 0.1667, 0.1667, 0.1557], ["Ga", 0.3333, 0.5, 0.1557], ["Ga", 0.5, 0.8333, 0.1557], ["Ga", 0.5, 0.3333, 0.1557], ["Ga", 0.6667, 0.6667, 0.1557], ["Ga", 0.8333, 1.0, 0.1557], ["Ga", 0.6667, 0.1667, 0.1557], ["Ga", 0.8333, 0.5, 0.1557], ["Ga", 0.0, 0.8333, 0.1557], ["Ga", 1.0, 0.3333, 0.1557], ["N", 0.0, 0.5, 0.1685], ["N", 0.1667, 0.8333, 0.1685], ["N", 0.0, 0.0, 0.1685], ["N", 0.1667, 0.3333, 0.1685], ["N", 0.3333, 0.6667, 0.1685], ["N", 0.3333, 0.1667, 0.1685], ["N", 0.5, 0.5, 0.1685], ["N", 0.6667, 0.8333, 0.1685], ["N", 0.5, 0.0, 0.1685], ["N", 0.6667, 0.3333, 0.1685], ["N", 0.8333, 0.6667, 0.1685], ["N", 0.8333, 0.1667, 0.1685], ["Ga", 0.0, 0.5, 0.2076], ["Ga", 0.1667, 0.8333, 0.2076], ["Ga", 0.0, 0.0, 0.2076], ["Ga", 0.1667, 0.3333, 0.2076], ["Ga", 0.3333, 0.6667, 0.2076], ["Ga", 0.3333, 0.1667, 0.2076], ["Ga", 0.5, 0.5, 0.2076], ["Ga", 0.6667, 0.8333, 0.2076], ["Ga", 0.5, 0.0, 0.2076], ["Ga", 0.6667, 0.3333, 0.2076], ["Ga", 0.8333, 0.6667, 0.2076], ["Ga", 0.8333, 0.1667, 0.2076], ["N", 0.1667, 0.6667, 0.2203], ["N", 0.3333, 1.0, 0.2203], ["N", 0.1667, 0.1667, 0.2203], ["N", 0.3333, 0.5, 0.2203], ["N", 0.5, 0.8333, 0.2203], ["N", 0.5, 0.3333, 0.2203], ["N", 0.6667, 0.6667, 0.2203], ["N", 0.8333, 1.0, 0.2203], ["N", 0.6667, 0.1667, 0.2203], ["N", 0.8333, 0.5, 0.2203], ["N", 0.0, 0.8333, 0.2203], ["N", 1.0, 0.3333, 0.2203], ["H", 0.3333, 1.0, 0.2407], ["H", 0.1667, 0.1667, 0.2407], ["H", 0.3333, 0.5, 0.2407], ["H", 0.5, 0.8333, 0.2407], ["H", 0.6667, 0.6667, 0.2407], ["H", 0.6667, 0.1667, 0.2407], ["H", 0.8333, 0.5, 0.2407], ["H", 0.0, 0.8333, 0.2407], ["H", 1.0, 0.3333, 0.2407], ["O", 0.3766, 0.0735, 0.7552], ["N", 0.0671, 0.5582, 0.6008], ["O", 0.1429, 0.1444, 0.6321], ["O", 0.341, 0.7042, 0.5941], ["P", 0.2243, 0.6004, 0.6123], ["O", 0.0386, 0.1709, 0.8302], ["N", 0.0302, 0.5224, 0.8724], ["O", 0.6321, 0.4515, 0.8951], ["P", 0.7872, 0.6456, 0.8523], ["O", 0.4892, 0.5201, 0.5979], ["O", 0.7221, 0.4797, 0.8478], ["O", 0.7017, 0.2386, 0.779], ["O", 0.2716, 0.9641, 0.9224], ["O", 0.2429, 0.669, 0.6396], ["P", 0.6016, 0.6689, 0.9446], ["O", 0.8222, 0.6855, 0.7873], ["O", 0.1534, 0.9462, 0.7278], ["P", 0.7443, 0.8957, 0.6256], ["P", 0.0319, 0.6875, 0.6088], ["P", 0.2313, 0.8345, 0.936], ["P", 0.0598, 0.5146, 0.804], ["O", 0.5618, 0.6778, 0.7148], ["P", 0.4104, 0.5043, 0.6239], ["O", 0.3537, 0.1987, 0.7139], ["P", 0.3075, 0.2022, 0.6252], ["O", 0.6537, 0.1642, 0.6372], ["O", 0.5553, 0.5441, 0.9633], ["N", 0.0439, 0.2803, 0.9571], ["O", 0.3052, 0.6664, 0.8701], ["O", 0.644, 0.8654, 0.873], ["O", 0.7684, 0.9259, 0.8248], ["O", 0.7871, 0.7671, 0.743], ["O", 0.4707, 0.9739, 0.6639], ["P", 0.6507, 0.1692, 0.6062], ["N", 0.9386, 0.3429, 0.9133], ["P", 0.6332, 0.047, 0.6592], ["O", 0.5324, 0.7842, 0.8241], ["O", 0.2596, 0.1133, 0.7974], ["O", 0.126, 0.5275, 0.7786], ["P", 0.6498, 0.878, 0.8036], ["O", 0.9291, 0.2567, 0.8646], ["O", 0.2577, 0.3439, 0.7853], ["P", 0.3712, 0.8903, 0.6889], ["O", 0.4446, 0.8033, 0.6973], ["O", 0.9862, 0.0268, 0.9641], ["P", 0.9519, 0.6025, 0.9446], ["O", 0.5858, 0.5444, 0.7639], ["O", 0.0092, 0.9816, 0.5943], ["N", 0.6702, 0.6762, 0.8441], ["O", 0.8894, 0.6477, 0.5973], ["O", 0.1486, 0.8223, 0.5961], ["O", 0.8332, 0.5355, 0.9242], ["O", 0.4664, 0.6177, 0.6429], ["P", 0.9555, 0.7026, 0.8028], ["O", 0.3261, 0.7667, 0.9269], ["P", 0.325, 0.6334, 0.937], ["O", 0.9336, 0.5498, 0.803], ["O", 0.0884, 0.815, 0.794], ["O", 0.9171, 0.6744, 0.9666], ["P", 0.0322, 0.2912, 0.8392], ["P", 0.9249, 0.373, 0.8824], ["O", 0.1576, 0.6141, 0.8275], ["O", 0.93, 0.0851, 0.9181], ["O", 0.3737, 0.336, 0.8295], ["N", 0.7085, 0.6806, 0.9238], ["P", 0.6411, 0.1374, 0.8007], ["O", 0.4397, 0.2428, 0.9395], ["O", 0.6421, 0.9309, 0.6417], ["O", 0.2481, 0.4713, 0.614], ["P", 0.5032, 0.7781, 0.7249], ["O", 0.1721, 0.4217, 0.8499], ["P", 0.2992, 0.2069, 0.9523], ["O", 0.6911, 0.8853, 0.5968], ["P", 0.7545, 0.5994, 0.9048], ["P", 0.6474, 0.3623, 0.8702], ["O", 0.4616, 0.6412, 0.9274], ["P", 0.2969, 0.0609, 0.7259], ["P", 0.5629, 0.198, 0.9462], ["O", 0.6181, 0.1825, 0.9212], ["O", 0.4964, 0.0683, 0.9651], ["O", 0.6423, 0.2981, 0.5973], ["O", 0.7892, 0.1853, 0.596], ["O", 0.8884, 0.0529, 0.6275], ["O", 0.371, 0.3576, 0.6362], ["O", 0.9178, 0.7159, 0.833], ["O", 0.7271, 0.1041, 0.6814], ["O", 0.7696, 0.3391, 0.8801], ["O", 0.3952, 0.9916, 0.7111], ["P", 0.7051, 0.6792, 0.769], ["O", 0.3149, 0.3293, 0.9698], ["O", 0.3178, 0.6229, 0.9669], ["P", 0.0202, 0.1323, 0.9412], ["O", 0.0395, 0.7082, 0.6393], ["O", 0.6849, 0.145, 0.8284], ["O", 0.3135, 0.2179, 0.5945], ["O", 0.7706, 0.7873, 0.6349], ["O", 0.8152, 0.8422, 0.6943], ["O", 0.6639, 0.3253, 0.9641], ["P", 0.0317, 0.3938, 0.9376], ["P", 0.3943, 0.1329, 0.7834], ["N", 0.2203, 0.8019, 0.6784], ["N", 0.8524, 0.6828, 0.8815], ["O", 0.6431, 0.8012, 0.9614], ["O", 0.0361, 0.5288, 0.6716], ["O", 0.6317, 0.985, 0.7882], ["O", 0.9793, 0.3645, 0.8181], ["O", 0.4121, 0.747, 0.7475], ["O", 0.4694, 0.2956, 0.7851], ["O", 0.6653, 0.903, 0.7274], ["O", 0.1824, 0.1756, 0.9317], ["P", 0.128, 0.6685, 0.6618], ["O", 0.6672, 0.7892, 0.7817], ["P", 0.3326, 0.2919, 0.8016], ["P", 0.0242, 0.1031, 0.6113], ["P", 0.7253, 0.8026, 0.7173], ["O", 0.2275, 0.8194, 0.9665], ["O", 0.5166, 0.2405, 0.864], ["O", 0.2554, 0.0832, 0.971], ["O", 0.362, 0.1216, 0.6376], ["P", 0.6531, 0.8087, 0.8476], ["O", 0.5239, 0.0339, 0.5961], ["P", 0.1745, 0.5672, 0.8573], ["N", 0.9951, 0.4937, 0.9583], ["O", 0.1961, 0.5013, 0.9261], ["O", 0.4674, 0.0709, 0.8002], ["O", 0.0767, 0.7123, 0.9273], ["O", 0.0525, 0.2261, 0.5933]]}, "definitions": "The barrier for holes is the channel's valence edge less the insulator's, and that for electrons is the insulator's conduction edge less the channel's. By our own rule, the glass's valence edge passes over one filled level for every 20 anions, which in oxides usually puts it 0.2 to 0.7 eV under the highest, and with nitrogen can put it further. Its conduction edge passes over up to as many empty levels that are spread over fewer than ten atoms.", "notes_on_the_results": {"why_null": "Most of this design's stacks have no gap, so charge can cross their interfaces and pin the line-up. The mean barriers are left null, as are those of each stack with no gap."}, "run_times": ["r²SCAN and HSE06 on the channel's crystal (4 atoms): 11 s on 16 vCPUs (Intel Xeon).", "melt, quench and vibrations of the glass with PET-MAD, 6 runs (115 atoms): 1,892 to 2,780 s each on 4 vCPUs (AMD EPYC).", "r²SCAN relaxation of the glass in the DFT code, 4 runs (115 atoms): 360 to 850 s each on 16 vCPUs (AMD EPYC, Intel Xeon).", "levels of the glass in the DFT code, once with HSE06 and twice with dielectric-dependent PBE0, 4 runs (115 atoms): 270 to 405 s each on 16 vCPUs (AMD EPYC).", "r²SCAN relaxation of the glass in the DFT code, with no result, 2 runs: 661 to 1,967 s each on 16 vCPUs (AMD EPYC).", "melt and quench of the insulator on the channel with PET-MAD, 10 runs (295 atoms): 1,335 to 2,876 s each on 16 vCPUs (AMD EPYC, Intel Xeon).", "r²SCAN relaxation of the stack in the DFT code, 10 runs (385 atoms): 845 to 1,955 s each on 16 vCPUs (Intel Xeon)."]}